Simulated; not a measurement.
{"formula": "CrNi6Zn3", "space_group": "P2_1/m", "property": "magnetic ground state among collinear orders", "method": {"name": "r²SCAN", "program": "dft", "known_error": "On metals of V to Ni other than oxides and halides in our tests, it told rightly whether a magnet has a net moment or is an antiferromagnet in 82 of 96, made strong magnets' net moments 14% too large on average, and gave moments to 13 of 22 that have no magnetic order. Its competing phases and elements may have used any of our builds. Put on one zero, their energies agreed within 0.13 meV per atom in nine of ten, but about one magnetic run in fifty ended in another state."}, "notes": ["The moments are spins alone, and a site's is that within a sphere whose radius is about 0.4 of its atom's shortest bond.", "A label such as Ni1 counts that element's sites, in the structure's order.", "r²SCAN puts the magnetic metals Cr, Fe and Co too low in energy beside many of their compounds, so one that has been made can seem unstable, most of all where that element is among its competing phases.", "Plain r²SCAN's moments in the antiferromagnetic metals that we tested were about right where the measured ones are large, but 1 to 2 μB too high where those are about 2 μB or less. Plain r²SCAN also gives moments, small or large, to many metals that have no magnetic order."], "caution": "Some of these results are doubtful; see the notes after them.", "structure": {"cell": {"a": 7.723, "b": 3.654, "c": 8.071, "beta": 93.37}, "sites": [["Cr", "2e", 0.0508, 0.25, 0.3991], ["Ni", "2e", 0.15, 0.25, 0.7044], ["Ni", "2e", 0.3497, 0.25, 0.303], ["Ni", "2e", 0.5505, 0.25, 0.8971], ["Ni", "2e", 0.7484, 0.25, 0.4991], ["Ni", "2e", 0.8507, 0.25, 0.7946], ["Ni", "2e", 0.9513, 0.25, 0.0966], ["Zn", "2e", 0.2483, 0.25, 0.0106], ["Zn", "2e", 0.4491, 0.25, 0.6016], ["Zn", "2e", 0.6512, 0.25, 0.1952]], "relaxed_in": "r²SCAN", "starting_structure": "a calculated one from the Alexandria database"}, "values": {"magnetic_order": "antiferromagnetic", "kind_of_order_is_decided_in_this_method": true, "net_moment_μB_per_formula_unit": 0.0, "site_moments_μB": {"Cr": [2.53, -2.53], "Ni1": [0.1, -0.1], "Ni2": [0.13, -0.13], "Ni3": [0.12, -0.12], "Ni4": [0.07, -0.07], "Ni5": [0.54, -0.54], "Ni6": [0.34, -0.34]}, "list_of_orders": [{"order": "the ground state's order (spins opposed in all of the Cr–Cr pairs at 2.60 Å, none at 6.70 Å and none at 7.27 Å)", "energy_meV_per_magnetic_atom": -35}, {"order": "spins opposed in all of the Cr–Cr pairs at 2.60 Å, none at 6.70 Å and all at 7.27 Å", "energy_meV_per_magnetic_atom": -34}, {"order": "spins opposed in all of the Cr–Cr pairs at 2.60 Å, all at 6.70 Å and all at 7.27 Å", "energy_meV_per_magnetic_atom": -33}, {"order": "spins opposed in half of the Cr–Cr pairs at 2.60 Å, half at 6.70 Å and half at 7.27 Å", "energy_meV_per_magnetic_atom": -24}, {"order": "parallel spins", "energy_meV_per_magnetic_atom": 0}]}, "ground_state": {"method": "r²SCAN", "program": "dft", "energy_above_hull_meV_per_atom": 34}, "notes_on_the_results": {"notes": ["By their coarse meshes of k-points, the list's energies can be several meV off.", "The crystal's relaxation moved far from the starting structure.", "Spins are parallel out to 2.55 Å, and opposed in all of the Cr–Cr pairs at 2.60 Å and in all of the Cr–Ni5 pairs at 3.63 Å. That leaves out the Ni atoms with smaller moments.", "This is the lowest state found from 25 collinear starts. The list's distances and energies, per magnetic atom, are from rougher runs with fewer k-points, on one structure close to the final one. With the two compared states relaxed and with the full k-points, this state lies 26 meV per magnetic atom below parallel spins. The list leaves out further states, from −1.2 up. The atoms that count as magnetic here are all of the Cr and 1/6 of the Ni."]}}